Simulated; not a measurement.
{"film": "amorphous In–Ga–Zn oxide (In:Ga:Zn = 5:1:3)", "defect": "none", "method": "Plane-wave PAW DFT in VASP 6.6.1, with the potentials In_d, Ga_d_GW, Zn, O and H, at 450 eV, in a periodic amorphous cell of about 72 metal atoms, made self-consistent at the one k-point (¼, ¼, ¼). Each run begins with a rough one in PBEsol, which in a charged cell gives a BRMIX warning, as it starts from neutral atoms. Every run is a single point at a structure that r²SCAN relaxed in our DFT code, in a cell that a learned potential had quenched. r²SCAN and LAK are meta-GGAs, and HSE06 is a screened hybrid. A quadrupole coupling, as NMR sees it, is C_Q = eQV_zz/h, where V_zz is the largest principal value in size of the electric field gradient at the nucleus, with the atoms at rest and no spin. η is that tensor's asymmetry, from 0 to 1, and near 1 the sign of C_Q means little. Q is 2.85783 for ²H, −25.58 for ¹⁷O, 772 for ¹¹⁵In, 107 for ⁷¹Ga and 122 for ⁶⁷Zn, in mb (Pyykkö, Mol. Phys. 116, 1328, 2018), the last good to 8%. The cores are frozen, so their polarisation is left out. Semicore r²SCAN frees the s and p shells under the metals' d shells, with their _sv_GW potentials at 520 eV. In, Ga and Zn count as bonded to O within 2.65, 2.35 and 2.5 Å, and to H within 2.45, 2.2 and 2.25, and H to O within 1.3.", "film's_making": "The film is modelled by 6 cubic, periodic and stoichiometric cells of 168 atoms, with no surface and no hydrogen of their own. A learned potential cooled each from a melt, at 10 K/ps from 1,900 to 700 K, at no pressure. 2 more of this film's cells were dropped for beginning to crystallise. r²SCAN relaxed the cells to zero pressure, though a cube keeps a shear stress of about 1 GPa, and aged them: it put a vacancy (neutral, and +2) or a proton at each O, or a hydride beside each metal atom, relaxed, undid that and relaxed again, and kept any form that was over 0.04 eV lower with no O–O or metal–metal bond. A wider search can still find lower ones. A sputtered or ALD film isn't made so, and its structure may differ.", "known_errors": "Against PySCF's r²SCAN with all electrons in 11 small molecules, the gradients at In, Ga and Zn were on average 10 to 12% too small with the usual potentials, and 2 to 4% with semicore ones, which free the next s and p shells. With either they were about 4% too small at O, and 3% too large at H. In four cells of amorphous InGaZnO₄, semicore potentials raised In's by 10%, Ga's by 9% and Zn's by 4%. No value here is corrected for that. In five defects' cells with the usual potentials, a cutoff of 600 eV or four k-points moved an element's in r²SCAN by under 1% on average. No larger cell was tried, and no second code has repeated a film.", "lab_check": "Against seven measured couplings of Zn, Ga and O in crystalline oxides and hydroxides, r²SCAN's median miss was 20%, which misses our bar of 15%, LAK's 20% and HSE06's 18%. r²SCAN's were 20 to 26% too small at three Ga, 43% at the one Zn, and up to 17% too large at three O. With semicore potentials, which we tried afterwards, its median miss was 18%. We found none at In or H, or in a film.", "series": "Quadrupole couplings: perfect cells of amorphous In–Ga–Zn oxide (In:Ga:Zn = 5:1:3)", "cell": {"name": "cell 3", "atoms": "In40 Ga8 Zn24 O96", "side_Å": 12.96, "film's_density_g/cm³": 6.31}, "¹¹⁵In": {"columns": "the atom (and its neighbours), its shortest and longest bonds in Å, C_Q in MHz in r²SCAN, LAK, HSE06 and semicore r²SCAN, and η in r²SCAN", "rows": ["0 (5 O) 2.05 2.23 -163 -161 -173 -191 0.71", "1 (5 O) 2.09 2.22 -154 -152 -161 -167 0.91", "2 (5 O) 1.99 2.30 163 163 171 161 0.57", "3 (5 O) 2.05 2.17 -177 -175 -186 -191 0.35", "4 (6 O) 2.11 2.32 -168 -165 -177 -176 0.09", "5 (6 O) 2.09 2.23 151 149 161 160 0.84", "6 (6 O) 2.15 2.28 -59 -58 -63 -67 0.95", "7 (5 O) 2.07 2.20 -215 -214 -227 -238 0.68", "8 (5 O) 2.08 2.31 179 177 186 199 0.78", "9 (4 O) 2.02 2.18 -285 -283 -303 -308 0.68", "10 (5 O) 2.03 2.51 -334 -332 -355 -358 0.50", "11 (5 O) 2.03 2.24 -159 -158 -168 -168 0.66", "12 (6 O) 2.09 2.24 142 140 149 160 0.49", "13 (6 O) 2.12 2.58 179 179 187 191 0.21", "14 (5 O) 2.06 2.28 -210 -210 -223 -220 0.72", "15 (6 O) 2.12 2.38 -173 -173 -183 -182 0.52", "16 (5 O) 2.05 2.46 223 223 234 243 0.81", "17 (6 O) 2.18 2.31 -81 -79 -85 -95 0.30", "18 (6 O) 2.12 2.44 198 194 211 228 0.83", "19 (5 O) 2.08 2.24 -198 -196 -215 -214 0.42", "20 (6 O) 2.06 2.37 241 238 254 262 0.57", "21 (5 O) 2.09 2.19 233 229 244 255 0.97", "22 (5 O) 2.03 2.28 178 175 189 202 0.78", "23 (6 O) 2.08 2.54 269 266 283 291 0.55", "24 (5 O) 2.10 2.14 173 169 181 189 0.55", "25 (6 O) 2.08 2.40 -272 -272 -286 -284 0.44", "26 (6 O) 2.07 2.31 255 252 270 276 0.66", "27 (6 O) 2.09 2.30 -196 -193 -206 -206 0.63", "28 (5 O) 2.02 2.20 -173 -171 -181 -177 0.74", "29 (5 O) 2.05 2.28 -84 -84 -91 -100 0.50", "30 (5 O) 2.06 2.31 329 327 343 356 0.27", "31 (6 O) 2.06 2.61 -274 -272 -289 -289 0.74", "32 (5 O) 2.02 2.36 203 201 212 224 0.76", "33 (6 O) 2.10 2.31 -225 -225 -237 -232 0.77", "34 (6 O) 2.10 2.30 208 205 219 230 0.52", "35 (6 O) 2.12 2.41 156 153 165 171 0.79", "36 (5 O) 2.05 2.33 -306 -304 -324 -320 0.15", "37 (5 O) 2.05 2.20 -118 -116 -125 -130 0.21", "38 (5 O) 2.09 2.18 253 251 270 284 0.86", "39 (6 O) 2.10 2.29 215 214 226 244 0.84"], "mean_size_of_C_Q_MHz": {"all": {"r²SCAN": 199, "LAK": 197, "HSE06": 210, "semicore r²SCAN": 216}, "the 21 with 5 O": {"r²SCAN": 201, "LAK": 199, "HSE06": 212, "semicore r²SCAN": 218}, "the 18 with 6 O": {"r²SCAN": 192, "LAK": 190, "HSE06": 203, "semicore r²SCAN": 208}}}, "⁷¹Ga": {"columns": "the atom (and its neighbours), its shortest and longest bonds in Å, C_Q in MHz in r²SCAN, LAK, HSE06 and semicore r²SCAN, and η in r²SCAN", "rows": ["40 (5 O) 1.86 2.09 -24.8 -25.1 -25.7 -27.2 0.31", "41 (5 O) 1.84 2.06 -14.3 -14.6 -15.0 -15.8 0.72", "42 (4 O) 1.82 1.89 13.9 14.0 14.4 14.9 0.05", "43 (4 O) 1.83 1.88 6.1 6.2 6.5 6.9 0.43", "44 (4 O) 1.82 1.86 -11.2 -11.2 -11.7 -12.7 0.77", "45 (5 O) 1.88 2.01 -15.4 -15.5 -16.0 -16.7 0.60", "46 (4 O) 1.81 1.92 17.3 17.2 18.1 18.3 0.40", "47 (5 O) 1.87 2.07 -11.0 -11.3 -11.5 -11.8 0.71"], "mean_size_of_C_Q_MHz": {"all": {"r²SCAN": 14.3, "LAK": 14.4, "HSE06": 14.9, "semicore r²SCAN": 15.6}, "the 4 with 4 O": {"r²SCAN": 12.1, "LAK": 12.1, "HSE06": 12.7, "semicore r²SCAN": 13.2}, "the 4 with 5 O": {"r²SCAN": 16.4, "LAK": 16.6, "HSE06": 17.1, "semicore r²SCAN": 17.9}}}, "⁶⁷Zn": {"columns": "the atom (and its neighbours), its shortest and longest bonds in Å, C_Q in MHz in r²SCAN, LAK, HSE06 and semicore r²SCAN, and η in r²SCAN", "rows": ["48 (4 O) 1.94 2.03 20.9 21.4 21.4 21.2 0.20", "49 (4 O) 1.97 2.06 11.2 11.6 11.5 10.6 0.49", "50 (4 O) 1.98 2.04 24.7 25.2 25.1 26.2 0.50", "51 (4 O) 1.86 2.07 -25.5 -25.8 -26.7 -25.5 0.72", "52 (4 O) 1.90 2.02 22.5 22.8 22.9 23.0 0.26", "53 (4 O) 1.97 2.02 -12.3 -12.5 -12.9 -12.4 0.93", "54 (4 O) 1.94 2.00 12.3 12.4 12.6 13.2 0.89", "55 (4 O) 1.92 2.10 -23.5 -23.8 -24.7 -23.9 0.68", "56 (4 O) 1.93 2.04 20.3 20.7 20.7 21.3 0.33", "57 (5 O) 2.01 2.11 21.0 21.5 21.0 21.5 0.17", "58 (4 O) 1.96 2.07 11.5 11.8 11.8 12.3 0.84", "59 (4 O) 1.90 2.06 27.4 27.7 27.9 28.1 0.87", "60 (4 O) 1.89 2.06 23.5 24.0 24.1 24.0 0.48", "61 (4 O) 1.99 2.18 36.8 37.5 37.0 38.6 0.33", "62 (4 O) 1.90 2.10 24.4 24.8 25.0 24.6 0.85", "63 (4 O) 1.94 2.11 14.6 14.9 15.0 14.5 0.77", "64 (4 O) 1.91 2.10 34.0 34.8 34.2 36.7 0.52", "65 (5 O) 1.99 2.14 16.8 17.2 16.8 18.1 0.36", "66 (4 O) 1.92 2.00 16.2 16.5 16.6 16.4 0.65", "67 (4 O) 1.93 2.04 -12.3 -12.4 -12.6 -13.3 0.84", "68 (4 O) 1.93 2.06 10.1 10.2 10.5 10.0 0.62", "69 (5 O) 2.01 2.25 -10.3 -10.6 -10.7 -11.0 0.44", "70 (4 O) 1.93 2.08 23.2 23.7 23.6 23.3 0.76", "71 (5 O) 1.99 2.20 12.8 13.0 13.0 14.2 0.47"], "mean_size_of_C_Q_MHz": {"all": {"r²SCAN": 19.5, "LAK": 19.9, "HSE06": 19.9, "semicore r²SCAN": 20.2}, "the 20 with 4 O": {"r²SCAN": 20.4, "LAK": 20.7, "HSE06": 20.8, "semicore r²SCAN": 21.0}, "the 4 with 5 O": {"r²SCAN": 15.2, "LAK": 15.6, "HSE06": 15.4, "semicore r²SCAN": 16.2}}}, "¹⁷O": {"columns": "the atom (and its neighbours), its shortest and longest bonds in Å, C_Q in MHz in r²SCAN, LAK, HSE06 and semicore r²SCAN, and η in r²SCAN", "rows": ["72 (In3Zn) 1.95 2.24 3.65 3.42 3.88 3.65 0.17", "73 (In3Zn) 1.97 2.31 -1.72 -1.58 -1.87 -1.71 0.51", "74 (InGaZn2) 1.99 2.10 2.19 -2.14 2.30 2.20 0.95", "75 (In3Zn) 1.98 2.22 1.74 1.64 1.80 1.72 0.56", "76 (InZn3) 2.04 2.12 2.17 2.07 2.26 2.16 0.57", "77 (InZn3) 1.92 2.25 2.99 2.71 3.17 2.99 0.86", "78 (In2Ga) 1.83 2.15 4.15 3.77 4.42 4.16 0.26", "79 (In2Zn2) 1.92 2.31 -3.01 -2.83 -3.23 2.99 1.00", "80 (In3Zn) 2.07 2.24 -0.96 -0.78 -1.12 -0.96 0.72", "81 (In3Zn) 2.01 2.22 1.60 1.46 1.77 1.61 0.54", "82 (In3) 2.11 2.19 -3.12 2.79 -3.38 -3.12 0.98", "83 (In2Zn2) 1.94 2.40 -1.58 -1.43 -1.68 -1.57 0.28", "84 (In2Zn2) 1.97 2.19 1.46 1.37 1.57 1.46 0.32", "85 (In2Zn2) 2.01 2.15 -2.28 -2.25 -2.40 -2.27 0.65", "86 (In2Zn2) 1.92 2.61 1.96 1.79 2.09 1.96 0.50", "87 (In2GaZn) 1.86 2.54 3.12 2.93 3.23 3.11 0.68", "88 (In3) 2.05 2.12 4.56 4.18 4.83 4.57 0.36", "89 (In3Zn) 1.86 2.33 -1.43 1.42 -1.50 -1.43 0.98", "90 (In2Ga) 1.83 2.24 3.52 3.32 3.65 3.52 0.11", "91 (In2GaZn) 1.89 2.27 2.03 1.91 2.10 2.02 0.39", "92 (In2Zn) 1.97 2.13 2.94 2.64 3.19 2.95 0.73", "93 (In3Zn) 2.01 2.44 -2.59 -2.48 -2.69 -2.57 0.79", "94 (InGaZn) 1.81 2.12 5.29 4.87 5.54 5.29 0.50", "95 (In2Zn2) 1.99 2.29 2.29 2.25 2.35 2.28 0.82", "96 (InZn3) 1.96 2.24 3.29 3.11 3.38 3.27 0.15", "97 (In4) 2.08 2.31 3.01 2.81 3.20 3.00 0.10", "98 (Ga2Zn) 1.82 2.01 4.42 4.10 4.60 4.43 0.45", "99 (In3Ga) 1.86 2.39 2.06 1.90 2.17 2.06 0.32", "100 (In2GaZn) 1.98 2.29 2.59 2.38 2.73 2.59 0.41", "101 (In2Zn2) 2.02 2.13 -2.53 -2.32 -2.74 -2.53 0.75", "102 (In3) 2.07 2.12 4.86 4.38 5.19 4.87 0.29", "103 (In2GaZn) 1.90 2.30 2.07 1.97 2.11 2.06 0.79", "104 (In3Zn) 2.06 2.34 3.47 3.23 3.67 3.46 0.68", "105 (GaZn2) 1.84 1.95 4.31 4.14 4.39 4.30 0.27", "106 (GaZn2) 1.83 1.93 4.35 4.05 4.53 4.34 0.58", "107 (In4) 2.14 2.20 1.06 0.99 1.13 1.06 0.52", "108 (In2GaZn) 1.89 2.12 -2.51 -2.42 -2.60 -2.51 0.99", "109 (In4) 2.10 2.37 0.67 0.64 0.70 0.67 0.34", "110 (In2Zn2) 1.89 2.32 0.64 0.48 0.81 0.64 0.62", "111 (In4) 2.08 2.31 2.50 2.41 -2.62 2.47 0.99", "112 (In4) 2.15 2.28 0.86 0.86 0.84 0.86 0.77", "113 (InZn3) 2.01 2.20 2.14 1.97 2.29 2.13 0.84", "114 (In3Zn) 2.06 2.46 3.42 3.13 3.57 3.40 0.66", "115 (In2Ga2) 1.86 2.20 2.42 2.30 2.53 2.42 0.97", "116 (In2Zn) 1.94 2.10 5.34 4.97 5.57 5.34 0.80", "117 (InGa2) 1.85 2.24 -4.77 -4.53 -4.96 -4.79 0.86", "118 (In2Zn2) 2.02 2.21 -2.26 -2.13 2.33 -2.23 0.97", "119 (In4) 2.06 2.23 1.73 1.60 1.88 1.72 0.44", "120 (In4) 2.16 2.24 2.30 2.17 2.43 2.29 0.70", "121 (In4) 2.14 2.27 0.52 0.50 0.53 0.52 0.53", "122 (In3) 2.06 2.18 4.85 4.42 5.17 4.85 0.39", "123 (In2Ga) 1.93 2.22 -3.38 -3.25 -3.50 -3.36 0.37", "124 (In2GaZn) 2.05 2.13 2.72 2.63 2.84 2.72 0.83", "125 (In4) 2.10 2.28 -2.89 -2.78 -2.97 -2.86 0.22", "126 (In2Zn2) 1.99 2.20 -1.63 -1.56 -1.73 -1.63 0.46", "127 (In2Ga) 1.91 2.15 5.32 4.89 5.63 5.33 0.29", "128 (In4) 2.11 2.58 0.84 0.85 0.83 0.83 0.92", "129 (InGaZn2) 1.93 2.11 3.23 3.12 3.35 3.22 0.10", "130 (In2Ga) 1.90 2.14 -3.90 -3.71 -4.04 -3.90 0.86", "131 (In3Zn) 1.99 2.28 -2.76 -2.70 -2.80 -2.74 0.32", "132 (In3Zn) 1.94 2.22 2.77 2.70 2.83 2.76 0.20", "133 (In2GaZn) 1.87 2.51 -2.75 -2.57 -2.93 -2.77 0.69", "134 (In2Zn2) 1.96 2.28 1.74 1.65 1.70 1.72 0.99", "135 (InZn2) 2.02 2.20 -2.12 -2.04 -2.27 -2.12 0.34", "136 (In3Zn) 2.02 2.20 2.82 2.64 2.99 2.82 0.26", "137 (GaZn2) 1.82 1.95 -3.16 -3.00 -3.32 -3.16 0.47", "138 (In3) 2.05 2.19 6.11 5.64 6.43 6.10 0.43", "139 (InZn3) 1.90 2.11 -1.88 -1.73 1.97 -1.88 0.96", "140 (In2Zn2) 1.94 2.14 2.15 1.95 2.35 2.15 0.42", "141 (In3Zn) 2.06 2.27 2.50 2.23 2.76 2.51 0.84", "142 (In3) 2.06 2.08 4.73 4.35 5.01 4.72 0.30", "143 (In2Ga) 1.83 2.21 2.56 2.41 2.68 2.56 0.86", "144 (In2Zn) 1.90 2.08 3.41 3.17 3.57 3.40 0.84", "145 (In3Zn) 2.07 2.23 2.12 1.99 2.30 2.12 0.69", "146 (In2Zn2) 1.99 2.26 -3.06 -2.90 -3.13 -3.04 0.22", "147 (In2GaZn) 2.03 2.18 -2.43 -2.26 -2.61 -2.42 0.39", "148 (In2Zn) 1.91 2.13 3.32 3.05 3.59 3.33 0.83", "149 (InZn3) 1.97 2.18 -4.23 -3.95 -4.45 -4.21 0.81", "150 (In3Zn) 1.99 2.28 2.43 2.29 2.56 2.42 0.79", "151 (InGaZn) 1.96 2.04 4.85 4.46 5.08 4.84 0.45", "152 (In2Zn2) 1.93 2.24 -2.79 -2.68 -2.98 -2.78 0.60", "153 (Zn4) 1.94 2.03 3.21 3.04 3.30 3.19 0.71", "154 (InGaZn) 1.83 2.15 3.32 3.14 3.46 3.33 0.72", "155 (In3Zn) 2.02 2.31 3.21 2.91 3.47 3.21 0.63", "156 (In3) 2.06 2.13 4.91 4.50 5.20 4.91 0.11", "157 (InGaZn) 1.88 2.11 5.64 5.25 5.90 5.64 0.11", "158 (InGaZn) 1.83 1.99 5.02 4.65 5.25 5.02 0.26", "159 (In3Zn) 2.09 2.38 -1.06 -0.92 -1.16 -1.05 0.80", "160 (In2Ga) 1.82 2.18 5.48 5.06 5.75 5.48 0.37", "161 (In3Ga) 1.92 2.41 -2.06 -1.96 -2.14 -2.06 0.36", "162 (In2GaZn) 1.98 2.18 1.69 1.65 1.73 1.67 0.68", "163 (In4) 2.10 2.36 2.80 2.63 2.95 2.78 0.85", "164 (In3Ga) 1.88 2.23 -2.33 -2.23 -2.43 -2.33 0.45", "165 (In3) 2.04 2.09 4.39 4.06 4.62 4.36 0.33", "166 (InGaZn2) 1.93 2.21 1.98 1.84 2.12 2.00 0.80", "167 (In3) 2.02 2.15 4.75 4.29 5.08 4.76 0.54"], "mean_size_of_C_Q_MHz": {"all": {"r²SCAN": 2.91, "LAK": 2.72, "HSE06": 3.07, "semicore r²SCAN": 2.91}, "the 31 with 3 metals": {"r²SCAN": 4.29, "LAK": 3.97, "HSE06": 4.51, "semicore r²SCAN": 4.28}, "the 65 with 4 metals": {"r²SCAN": 2.26, "LAK": 2.13, "HSE06": 2.38, "semicore r²SCAN": 2.25}}}, "run_times": ["r²SCAN ground state, with core levels and field gradients, in VASP (168 atoms): 543 s on 16 vCPUs (Intel Xeon).", "LAK ground state, with core levels and field gradients, in VASP (168 atoms): 601 s on 16 vCPUs (AMD EPYC).", "HSE06 ground state, with core levels and field gradients, in VASP (168 atoms): 2,237 s on 16 vCPUs (Intel Xeon).", "semicore r²SCAN ground state, with core levels and field gradients, in VASP (168 atoms): 1,490 s on 16 vCPUs (Intel Xeon)."]}